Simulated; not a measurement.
{"formula": "La3Zn4Ga4", "space_group": "Immm", "property": "orbital make-up of the electronic states", "method": {"name": "r²SCAN, with Löwdin's projections of the states", "program": "our DFT code", "known_error": "In our tests on 61 crystals, our DFT code and VASP agreed within 0.05 eV on a centre and 1 point on a share nine times in ten, but another choice of orbitals often changes a share by 10 to 60% of itself, and typically moves a centre by 0.1 eV, or by 0.3 for an early metal's d and 0.7 for a metal's p."}, "notes": ["Our DFT code projects the states on free atoms' orbitals, made orthogonal by Löwdin's method, and our own script averages over energy, so counts and shares are approximate.", "A shell's centre is the mean energy of the middle 80% of its filled states, over all its element's atoms, and its marks are the means around their 10% and 90% points. Its count includes its share of the bonds, so a formally empty shell has one too.", "In our tests against measurement (in arXiv:1505.05245 and arXiv:2007.11150), r²SCAN put the d states of Zn and Cd 1.6 to 3.2 eV too high.", "Energies are from the Fermi level, and states are counted down to −12 eV, or −17 for La 5d, Zn 3d, Ga 4s and Ga 4p. A shell may have gaps between its marks, so its centre is a mean and needn't be a level. Weight in a distant band can pull a mark far out, and the centre too.", "Densities of states are of both spins, and are converged to about 5%, except beside narrow peaks and in dips. Those at the Fermi level are averaged over about 0.1 eV, so beside a steep edge they take in its tail.", "The rest of the states lies in shells that aren't named, such as most elements' outer s, or in no orbital, as between the atoms. Most metals' empty p shells aren't projected on, so their neighbours' counts and shares take in part of that weight.", "The d shell of La is wide enough to take in part of the neighbours' states, so its weight in the filled states and at the Fermi level can be too high.", "The f shell of La is empty in the free atom, so its count is mixed in from other states, and its weight in the filled states and at the Fermi level depends much on the projection."], "values": {"filled_shells": {"La 5d": {"electrons_per_atom": 2.3, "centre_eV": -1.89, "lower_mark_eV": -6.5, "upper_mark_eV": -0.2}, "La 4f": {"electrons_per_atom": 0.1, "centre_eV": -1.35, "lower_mark_eV": -4.8, "upper_mark_eV": -0.2}, "Zn 3d": {"electrons_per_atom": 9.9, "centre_eV": -7.34, "lower_mark_eV": -7.7, "upper_mark_eV": -7.1}, "Ga 4s": {"electrons_per_atom": 1.3, "centre_eV": -6.32, "lower_mark_eV": -8.4, "upper_mark_eV": -2.6}, "Ga 4p": {"electrons_per_atom": 2.8, "centre_eV": -2.02, "lower_mark_eV": -5.8, "upper_mark_eV": -0.4}}, "states_at_the_fermi_level_per_eV_per_atom": 0.52, "mean_states_per_eV_per_atom_in_ranges_from_the_fermi_level": {"−1.5 to 0 eV": 0.66, "−0.3 to 0 eV": 0.65, "0 to 0.3 eV": 0.5, "0 to 1.5 eV": 0.35}, "shares_at_the_fermi_level_percent": {"La 5d": 52, "Ga 4p": 30, "La 4f": 4, "Ga 4s": 1, "Zn 3d": 1, "the rest": 12}, "states_at_the_fermi_level_per_eV_per_atom_of_its_element": {"La 5d": 0.98, "La 4f": 0.084, "Zn 3d": 0.013, "Ga 4s": 0.018, "Ga 4p": 0.43}}, "structure": {"cell": {"a": 4.369, "b": 4.36, "c": 25.231}, "sites": [["La", "2a", 0, 0, 0], ["La", "4j", 0.5, 0, 0.3479], ["Zn", "4i", 0, 0, 0.2503], ["Zn", "4j", 0.5, 0, 0.0967], ["Ga", "4i", 0, 0, 0.4499], ["Ga", "4j", 0.5, 0, 0.1952]], "relaxed_in": "r²SCAN", "starting_structure": "a calculated one from the Alexandria database"}, "ground_state": {"method": "r²SCAN", "program": "our DFT code", "energy_above_hull_meV_per_atom": 18, "magnetic_order": "none"}, "notes_on_the_results": {"notes": ["Within 1.5 eV of the Fermi level the density of states, per eV and atom and averaged over about 0.1 eV, is highest (0.77) at −0.40 eV. It stays above half of that from −1.83 to +0.53 eV, which reaches beyond those 1.5 eV. Within 1.5 eV of the Fermi level it is lowest (0.15) at +1.25 eV."]}, "run_times": {"this_property": ["Our DFT code, r²SCAN single point with density of states (11 atoms, 8×8×8 k-mesh, 15×15×15 k-mesh for the density of states): 61 s on 16 vCPUs (AMD EPYC)."]}}